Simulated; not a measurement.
{"formula": "LaTiO2N", "space_group": "I2_12_12_1", "property": "dielectric response", "method": {"name": "r²SCAN perturbation theory, at 0 K", "program": "dft", "known_error": "In our tests against measurements, in r²SCAN, electronic permittivities over 5, in transition metals' compounds, were typically 16% too high (12 crystals)."}, "notes": ["The indices and the reflectance, at normal incidence, hold well below the gap and above the vibrations, and the polarisability is by Clausius and Mossotti's relation. A single permittivity is a mean over directions, and the single index and the reflectance follow from the mean electronic permittivity. The principal indices are listed lowest first, and the birefringence is their spread.", "Tensors have x along a and y in the plane of a and b, and a Born tensor is that of the atom at its site's listed position, with a row for each direction of the field. An element's sites are numbered in the structure's order.", "The listed frequencies are harmonic, at Γ and transverse, with each degenerate set given once, and a negative one is imaginary. Stability away from Γ wasn't calculated.", "The remaining notes are on the crystal's structure and ground state.", "The gap in r²SCAN is typically 20 to 30% too narrow, by our tests."], "structure": {"cell": {"a": 5.614, "b": 5.629, "c": 7.778}, "sites": [["La", "4b", 0.25, 0.0072, 0], ["Ti", "4a", 0.7302, 0, 0.25], ["O", "4b", 0.25, 0.5727, 0], ["O", "4c", 0, 0.25, 0.2062], ["N", "4c", 0, 0.25, 0.7849]], "relaxed_in": "r²SCAN", "starting_structure": "a calculated one from the Materials Project"}, "values": {"static_permittivity": null, "electronic_permittivity": 7.71, "ionic_permittivity": null, "refractive_index": 2.78, "principal_refractive_indices": [2.579, 2.704, 3.028], "birefringence": 0.449, "reflectance_below_the_gap": 0.221, "electronic_polarisability_Å3_per_formula_unit": 10.1, "static_permittivity_tensor": null, "electronic_permittivity_tensor": [[7.31, 0, 0], [0, 9.17, 0], [0, 0, 6.65]], "born_charges_e": [{"site": "La", "mean": 4.25, "tensor": [[4.14, 0, 0.23], [0, 4.32, 0], [0.3, 0, 4.29]]}, {"site": "Ti", "mean": 6.58, "tensor": [[6.06, 0, 0], [0, 8.12, -0.7], [0, -0.07, 5.58]]}, {"site": "O1", "mean": -3.25, "tensor": [[-2.25, 0, -0.99], [0, -2.87, 0], [-0.35, 0, -4.64]]}, {"site": "O2", "mean": -3.25, "tensor": [[-3.95, -0.98, 0], [-0.67, -3.35, 0], [0, 0, -2.43]]}, {"site": "N", "mean": -4.34, "tensor": [[-3.99, -1.33, 0], [-2.59, -6.23, 0], [0, 0, -2.8]]}], "infrared_active_frequencies_cm-1": [-65, 67, 115, 119, 125, 136, 145, 192, 229, 229, 270, 364, 392, 395, 432, 445, 462, 496, 535, 538, 580, 859], "permittivity_that_each_adds": null, "other_optical_frequencies_cm-1": [147, 257, 286, 402, 468], "highest_polar_longitudinal_frequency_cm-1": 888}, "ground_state": {"method": "r²SCAN", "program": "dft", "energy_above_hull_meV_per_atom": 0, "magnetic_order": "none"}, "notes_on_the_results": {"notes": ["The static permittivity is too unsure to count as a result. A vibration at Γ is imaginary, at 65i cm⁻¹, so in r²SCAN the crystal would distort, unless zero-point motion or heat holds it. The ions' response holds only at a minimum. Moving the atoms along the vibration at 65i cm⁻¹ would lower the space group to C2. From the electrons and the real vibrations alone, the static permittivity would be 84.3 along a, 42.0 along b and 80.5 along c, with a mean of 68.9. That leaves out a polar vibration that came out imaginary or at zero, so a real crystal's value may be far higher for a field along that vibration's dipole.", "The lowest optical vibration's kinetic energy is 50% Ti and 44% O, and the highest one's 72% N and 27% O.", "By site, the lowest vibration's kinetic energy is 50% Ti and 36% O2."]}, "run_times": {"this_property": ["r²SCAN DFPT Γ-point phonons, permittivity and Born charges with their ground state (10 atoms, 5×5×5 k-mesh, further k-points of its own for the field's response): 3.3 min on 4 vCPUs (Intel Xeon 6975P-C)."]}}